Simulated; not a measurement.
{"formula": "NiCo2O6", "space_group": "Cmce", "property": "orbital make-up of the electronic states", "method": {"name": "r²SCAN+U+rVV10 (U = 2.4 eV on Ni and 2.3 eV on Co), with Löwdin's projections of the states", "program": "our DFT code", "known_error": "In our tests on eleven compounds of Cr to Ni, VASP's U, which acts on other orbitals than our DFT code's, gave the d states 1 to 9 points more of the valence edge, in one made the lowest empty state another band's, and moved the d states' centre up by up to 0.4 eV and the anion's p down by up to 0.6 in the five where those were compared, while another choice of orbitals often changes a share by 10 to 60% of itself."}, "notes": ["Our DFT code projects the states on free atoms' orbitals, made orthogonal by Löwdin's method, and our own script averages over energy, so counts and shares are approximate.", "A shell's centre is the mean energy of the middle 80% of its filled states, over all its element's atoms, and its marks are the means around their 10% and 90% points. Its count includes its share of the bonds, so a formally empty shell has one too.", "What a shell has below the lowest energy that is counted, as in the 2s bands of N, O and F, is left out, so its count can be short.", "Energies are from the valence-band top, and states are counted down to −12 eV. A shell may have gaps between its marks, so its centre is a mean and needn't be a level. Weight in a distant band can pull a mark far out, and the centre too.", "The U lowers the filled states of the shell that it acts on and raises the empty ones, so these figures depend on its size.", "The shares of the highest filled and the lowest empty state are means over any states that are degenerate with them. Those within 0.3 eV can differ, since a flatter band nearby can outweigh that state.", "The rest of the states lies in shells that aren't named, such as most elements' outer s, or in no orbital, as between the atoms. Most metals' empty p shells aren't projected on, so their neighbours' counts and shares take in part of that weight.", "The remaining notes are on the crystal's structure and ground state.", "In our tests on oxides, the gap in r²SCAN with a U missed measured ones by 0.5 eV on average, and was about as often too wide as too narrow.", "r²SCAN+U+rVV10 can choose the wrong magnetic order, or give one to a crystal that really has none."], "caution": "The crystal's structure or ground state is in some doubt; see the notes after the results.", "values": {"filled_shells": {"Ni 3d": {"electrons_per_atom": 7.9, "centre_eV": -3.69, "lower_mark_eV": -6.0, "upper_mark_eV": -1.4}, "Co 3d": {"electrons_per_atom": 6.9, "centre_eV": -3.56, "lower_mark_eV": -6.0, "upper_mark_eV": -1.0}, "O 2p": {"electrons_per_atom": 4.8, "centre_eV": -3.08, "lower_mark_eV": -5.9, "upper_mark_eV": -0.7}}, "shares_within_0.3_eV_of_the_valence_band_top_percent": {"O 2p": 85, "Co 3d": 11, "Ni 3d": 2, "the rest": 1}, "shares_within_0.3_eV_of_the_conduction_band_bottom_percent": {"Co 3d": 53, "O 2p": 25, "Ni 3d": 18, "the rest": 4}, "shares_of_the_highest_filled_state_percent": {"O 2p": 95, "Co 3d": 3, "Ni 3d": 1, "the rest": 1}, "shares_of_the_lowest_empty_state_percent": {"Co 3d": 47, "O 2p": 25, "Ni 3d": 23, "the rest": 5}}, "structure": {"cell": {"a": 8.4, "b": 4.828, "c": 8.818}, "sites": [["Ni", "4a", 0, 0, 0], ["Co", "8d", 0.3334, 0, 0], ["O", "8f", 0, 0.1674, 0.3944], ["O", "16g", 0.166, 0.1657, 0.1057]], "relaxed_in": "r²SCAN+U+rVV10 (U = 2.4 eV on Ni and 2.3 eV on Co)", "starting_structure": "a calculated one from the Materials Project"}, "ground_state": {"method": "r²SCAN+U+rVV10", "program": "our DFT code", "energy_above_hull_meV_per_atom": 188, "magnetic_order": "antiferromagnetic"}, "notes_on_the_results": {"notes": ["The remaining notes are on the crystal's structure and ground state.", "The electrons with a U may settle in several states, and this is the lowest that a search found in this cell."]}, "run_times": {"this_property": ["Our DFT code, r²SCAN+U+rVV10 single point with density of states (18 atoms, 108 k-points, 1,183-point k-mesh for the density of states, spin-polarised): 2.0 min on 16 vCPUs (AMD EPYC)."]}}